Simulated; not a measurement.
{"material": "amorphous SiO₂/largely crystalline HfO₂ with an oxide layer of W, at 10.9×10¹⁴ cations/cm²", "family": "thinner and thicker dipole layers between amorphous silica and largely crystalline hafnia", "design": {"dopant": "W", "codopant": null, "share": 50, "cations": 12}, "added_cations_1e14_per_cm2": {"W": 10.88}, "method": "Learned potentials made this structure. NEP89 quenched the two films, and PET-MAD relaxed them, and then, with every mass set to 25 u, melted the middle of the stack at 5000 K, held it at 3200 K for 4.5 ps, cooled it to 1400 K in 9 ps and then to 100 K, and relaxed it. r²SCAN at 500 eV (PAW, Γ point, dipole correction) then relaxed it for up to 12 steps, towards 0.12 eV/Å. Atoms tagged 0 stayed where the potentials put them, and those tagged 2 moved as one body. The undoped stacks' and crystalline oxides' values were calculated beforehand in the DFT code, with the same PAW files. A threshold shift is the vacuum step of a blank, which is the same stack with a layer of HfO₂, less this stack's. Each film's order is measured by the strongest Bragg peak of its outermost 12 cations, which is 1 in a perfect crystal. With only that many atoms, even a glass has a sizeable peak by chance. They are mostly atoms that are held during the melt, so either film can be less ordered nearer the layer. A cell counts only if a chain of bonds to oxygen joins the silica to the hafnia. By our own rule, a bond is within 1.25 times the sum of two covalent radii, or 3.1 Å for Ag, Cd, Hg, Tl, Pb, Bi and Po. This test wasn't applied to the blank's cells, or to those of the check against measurements. The blank's layer has as many cations as this one. What HSE06 adds to the blank is taken from a blank with eight.", "check_against_measurements": "At this dose the method failed its check. With La, Al and Y, mean shifts from the blank were 0.37 V off, where predicting no shift gives 0.29, though the three came out in the measured order. From the stack with no layer, which wasn't the check's zero, they were 0.20 V off. The measured values were interpolated or scaled from other doses, and the other elements and quantities are unchecked at this one. No measured shift was compared for W.", "limits": "There is no silicon channel, gate metal or fixed charge, and the layer was put at the interface by hand. The potentials have no explicit long-range electrostatics. PET-MAD's energies favour large dipoles more than r²SCAN's do, so it probably exaggerates differences between layers. The slab's free faces can set its gap. The melt's height is fixed by an assumed volume for each oxide, which the added thickness mostly repeats.", "zero_of_the_shifts": "The blank only adds HfO₂ to HfO₂, which should shift nothing, yet its vacuum step lies 0.41 ± 0.05 V from that of the stack with no layer, for an unknown cause. So the zero of these shifts is unsure by about that much, and those from the blank were mostly more negative than the measured ones. This layer's mean shift is negative from the blank and positive from the stack with no layer, so the calculation doesn't show which way it moves a threshold.", "threshold_shift_of_all_cells_V": {"mean": -0.392, "standard_error": 0.086, "cells": 108, "mean_from_the_stack_with_no_layer": 0.01}, "r2SCAN": {"vacuum_step_hafnia_less_silica_eV": -2.902, "slab_gap_eV": 2.637, "highest_filled_state_shares": {"O": 0.96, "Si": 0.04, "Hf": 0.0, "W": 0.0}, "lowest_empty_state_shares": {"O": 0.38, "Si": 0.0, "Hf": 0.05, "W": 0.57}, "threshold_shift_V": 0.926, "largest_force_left_eV_per_angstrom": 0.249, "dopants": {"W": {"effective_coordination_number": 4.44, "oxygen_bond_angstrom": 1.832, "share_of_its_oxygens_on_Si": 0.04, "share_of_its_oxygens_on_Hf": 0.57}}, "strongest_Bragg_peak_of_the_outermost": {"Hf": 1.0, "Si": 0.59}, "fewest_bonds_to_cut_to_part_the_films": 2, "Si_O_Si_bridges": 47, "oxygens_on_one_Si": 2, "O_O_bonds": 0}, "structure_from_the_learned_potentials": {"cell_angstrom": [10.5, 10.5, 33.0], "elements": "O O Si O Si O O O O O Si Si O O O O O O O Si O O Si O O O O O Si O O O O Si O Si O Si O O Si O O O Si O O O Si O Si Si Si Si Si O O O O O O O O O Si Si Si Si O Si O Si Hf O O O Hf Hf O O O O O O Hf Hf O O O O O O O O O O O O O O O Hf Hf O O Hf Hf O O Hf Hf O O O Hf O O Hf Hf Hf O Hf O O O O O Hf O O Hf Hf O Hf O O O O Hf Hf O O Hf Hf O O W O O O W O W O O O W O O W O O O O O O O O O W O O O O W O O O O O O O O O O W W W W W O O", "tags": "000100110111100000111011001101010000010101100100101111111100111110000000112212212121222121111221222222112111122221221122112121122211211112121112111111111111111111111111111111111111111111111111", "positions_angstrom": [[3.497, 2.172, 6.288], [4.709, 10.22, 8.615], [0.591, 2.062, 8.65], [7.491, 2.59, 9.283], [2.102, 1.363, 6.298], [1.678, 7.81, 5.19], [0.649, 2.125, 10.258], [3.254, 3.61, 11.209], [9.574, 1.588, 8.306], [8.611, 0.443, 10.482], [7.035, 4.044, 9.735], [9.546, 5.209, 11.378], [5.796, 3.932, 10.741], [1.025, 2.388, 5.632], [9.637, 4.157, 6.381], [4.038, 8.484, 5.842], [7.383, 0.137, 8.257], [5.687, 0.768, 6.448], [4.852, 8.313, 10.661], [4.473, 4.644, 11.275], [10.367, 5.985, 10.197], [10.448, 8.305, 8.923], [4.627, 1.005, 9.587], [8.217, 4.693, 10.6], [1.365, 6.654, 7.57], [8.922, 6.267, 8.001], [8.32, 7.671, 10.256], [2.352, 7.857, 9.838], [2.509, 8.99, 5.948], [8.815, 9.227, 12.404], [2.26, 10.498, 5.423], [3.291, 1.121, 10.487], [4.19, 7.248, 8.219], [8.236, 1.189, 9.125], [9.948, 6.637, 5.655], [6.011, 10.142, 7.589], [7.526, 5.428, 5.961], [3.89, 7.355, 9.795], [5.747, 3.474, 6.363], [5.282, 9.833, 12.761], [4.978, 2.168, 6.902], [3.93, 4.63, 15.264], [10.321, 3.924, 12.008], [4.911, 2.234, 8.545], [9.001, 5.64, 6.51], [6.733, 7.632, 12.383], [5.216, 6.1, 6.323], [1.629, 1.094, 7.846], [0.373, 2.383, 11.846], [0.963, 3.523, 8.01], [5.277, 8.321, 12.234], [9.486, 7.049, 9.308], [5.756, 0.79, 12.271], [3.219, 2.112, 11.804], [8.276, 7.758, 11.899], [4.033, 5.876, 10.37], [4.723, 5.072, 12.814], [1.801, 2.045, 12.564], [6.573, 4.87, 8.416], [2.074, 9.091, 7.501], [7.292, 0.96, 12.754], [5.842, 0.864, 10.644], [9.863, 1.308, 12.519], [4.577, 1.841, 12.674], [8.651, 0.33, 12.087], [6.244, 4.941, 6.808], [4.938, 7.596, 6.85], [1.471, 7.997, 8.496], [6.199, 8.6, 7.123], [1.042, 6.544, 5.972], [1.518, 5.007, 5.688], [0.704, 3.779, 6.407], [9.608, 8.043, 23.727], [2.73, 6.562, 17.908], [6.284, 6.425, 25.995], [9.784, 3.902, 25.805], [6.188, 3.179, 23.772], [8.034, 5.309, 26.287], [8.029, 9.188, 27.741], [7.562, 8.045, 23.833], [6.284, 3.9, 25.803], [8.284, 6.127, 18.363], [2.783, 6.424, 25.996], [8.15, 0.045, 24.197], [4.533, 5.31, 26.287], [1.032, 0.062, 26.273], [8.036, 6.75, 27.807], [7.721, 5.232, 24.163], [9.782, 1.181, 25.987], [7.564, 2.382, 19.629], [9.736, 6.326, 22.838], [8.773, 4.384, 20.481], [1.251, 3.244, 19.762], [4.531, 9.189, 27.745], [4.533, 6.749, 27.81], [0.978, 4.772, 24.119], [6.28, 9.153, 25.791], [4.531, 3.936, 27.756], [9.783, 6.427, 25.985], [4.531, 1.494, 27.802], [9.784, 9.156, 25.789], [6.284, 7.899, 27.377], [9.954, 9.976, 20.482], [4.629, 7.602, 24.327], [2.783, 9.15, 25.791], [2.638, 1.694, 20.21], [9.534, 4.45, 23.636], [8.892, 1.065, 21.404], [2.632, 8.802, 22.717], [1.032, 5.31, 26.286], [9.784, 7.897, 27.372], [1.034, 3.936, 27.758], [1.032, 1.493, 27.804], [0.229, 5.997, 18.348], [2.783, 7.899, 27.378], [2.782, 1.176, 25.985], [1.066, 0.915, 24.101], [3.042, 1.267, 23.539], [9.783, 2.643, 27.385], [6.283, 2.642, 27.383], [4.455, 2.425, 24.181], [9.649, 1.092, 23.335], [8.032, 3.935, 27.759], [10.145, 1.028, 18.829], [2.781, 3.9, 25.802], [5.09, 4.96, 23.927], [6.321, 3.325, 21.76], [4.531, 0.06, 26.271], [1.028, 6.748, 27.807], [6.282, 1.177, 25.989], [6.268, 9.802, 23.703], [1.757, 4.485, 22.265], [8.033, 1.494, 27.805], [9.786, 2.609, 20.326], [2.787, 2.812, 22.058], [8.388, 2.689, 23.743], [6.449, 6.751, 21.513], [1.032, 9.188, 27.744], [4.708, 6.272, 18.782], [8.033, 0.063, 26.272], [4.419, 10.378, 24.226], [1.425, 5.563, 20.613], [6.221, 6.512, 23.478], [2.783, 2.642, 27.381], [9.11, 8.95, 18.813], [9.04, 7.657, 16.252], [1.762, 5.09, 18.826], [9.092, 6.42, 12.405], [10.487, 3.288, 22.231], [3.59, 1.075, 15.049], [9.594, 7.511, 17.847], [3.225, 10.224, 19.408], [2.863, 9.135, 20.765], [0.887, 0.95, 20.931], [2.827, 9.67, 16.722], [6.267, 1.055, 22.616], [3.614, 5.99, 14.028], [0.8, 8.246, 17.667], [6.474, 10.352, 20.279], [2.204, 8.042, 16.426], [4.742, 1.978, 20.038], [3.765, 7.677, 20.3], [1.175, 8.077, 15.08], [2.254, 1.534, 18.0], [3.606, 7.165, 15.562], [6.109, 7.819, 19.07], [9.555, 3.396, 18.265], [4.154, 7.546, 13.082], [10.123, 9.581, 22.592], [2.79, 7.589, 23.996], [1.481, 3.939, 17.386], [5.307, 0.123, 17.003], [3.32, 0.335, 21.722], [7.048, 3.728, 17.384], [3.805, 0.895, 16.723], [3.537, 4.707, 19.311], [2.025, 5.721, 13.532], [6.19, 5.001, 19.535], [2.832, 6.156, 22.966], [6.35, 3.671, 14.841], [1.043, 7.631, 24.504], [4.497, 2.695, 17.044], [0.127, 1.745, 16.054], [5.429, 5.74, 17.041], [1.155, 8.755, 20.421], [6.318, 1.721, 20.804], [7.772, 4.484, 18.916], [5.473, 4.022, 16.252], [0.465, 2.268, 17.62], [6.609, 8.456, 20.681], [8.329, 8.633, 21.087], [5.482, 8.934, 22.097]]}, "structure_after_r2SCAN": {"cell_angstrom": [10.5, 10.5, 33.0], "elements": "O O Si O Si O O O O O Si Si O O O O O O O Si O O Si O O O O O Si O O O O Si O Si O Si O O Si O O O Si O O O Si O Si Si Si Si Si O O O O O O O O O Si Si Si Si O Si O Si Hf O O O Hf Hf O O O O O O Hf Hf O O O O O O O O O O O O O O O Hf Hf O O Hf Hf O O Hf Hf O O O Hf O O Hf Hf Hf O Hf O O O O O Hf O O Hf Hf O Hf O O O O Hf Hf O O Hf Hf O O W O O O W O W O O O W O O W O O O O O O O O O W O O O O W O O O O O O O O O O W W W W W O O", "tags": "000100110111100000111011001101010000010101100100101111111100111110000000112212212121222121111221222222112111122221221122112121122211211112121112111111111111111111111111111111111111111111111111", "positions_angstrom": [[3.497, 2.172, 6.288], [4.709, 10.22, 8.615], [0.591, 2.062, 8.65], [7.484, 2.584, 9.32], [2.102, 1.363, 6.298], [1.678, 7.81, 5.19], [0.644, 2.129, 10.262], [3.244, 3.613, 11.243], [9.574, 1.588, 8.306], [8.597, 0.437, 10.486], [7.021, 4.046, 9.742], [9.534, 5.211, 11.374], [5.786, 3.947, 10.767], [1.025, 2.388, 5.632], [9.637, 4.157, 6.381], [4.038, 8.484, 5.842], [7.383, 0.137, 8.257], [5.687, 0.768, 6.448], [4.801, 8.308, 10.719], [4.461, 4.646, 11.308], [10.358, 5.984, 10.199], [10.448, 8.305, 8.923], [4.619, 1.006, 9.582], [8.198, 4.707, 10.609], [1.365, 6.654, 7.57], [8.922, 6.267, 8.001], [8.318, 7.67, 10.254], [2.344, 7.847, 9.841], [2.509, 8.99, 5.948], [8.797, 9.23, 12.409], [2.26, 10.498, 5.423], [3.276, 1.134, 10.478], [4.19, 7.248, 8.219], [8.236, 1.189, 9.125], [9.948, 6.637, 5.655], [6.011, 10.142, 7.589], [7.526, 5.428, 5.961], [3.881, 7.353, 9.797], [5.747, 3.474, 6.363], [5.281, 9.819, 12.794], [4.978, 2.168, 6.902], [4.098, 4.651, 15.423], [10.313, 3.928, 12.012], [4.911, 2.234, 8.545], [9.001, 5.64, 6.51], [6.73, 7.614, 12.377], [5.216, 6.1, 6.323], [1.629, 1.094, 7.846], [0.357, 2.384, 11.843], [0.963, 3.523, 8.01], [5.276, 8.309, 12.271], [9.487, 7.05, 9.3], [5.734, 0.779, 12.288], [3.198, 2.103, 11.803], [8.274, 7.759, 11.89], [4.03, 5.891, 10.424], [4.686, 5.04, 12.875], [1.782, 2.04, 12.571], [6.573, 4.87, 8.416], [2.074, 9.091, 7.501], [7.274, 0.96, 12.76], [5.81, 0.856, 10.666], [9.844, 1.313, 12.523], [4.531, 1.804, 12.709], [8.632, 0.332, 12.085], [6.244, 4.941, 6.808], [4.938, 7.596, 6.85], [1.471, 7.997, 8.496], [6.199, 8.6, 7.123], [1.042, 6.544, 5.972], [1.518, 5.007, 5.688], [0.704, 3.779, 6.407], [9.52, 7.957, 24.089], [2.764, 6.568, 18.214], [6.194, 6.291, 26.36], [9.694, 3.768, 26.17], [6.128, 3.068, 24.13], [7.943, 5.176, 26.652], [7.939, 9.055, 28.105], [7.474, 7.938, 24.197], [6.193, 3.767, 26.168], [8.338, 6.144, 18.699], [2.693, 6.291, 26.361], [8.087, -0.074, 24.563], [4.442, 5.177, 26.652], [0.942, -0.072, 26.637], [7.946, 6.616, 28.172], [7.624, 5.108, 24.524], [9.692, 1.048, 26.352], [7.531, 2.321, 19.973], [9.63, 6.244, 23.21], [8.727, 4.331, 20.825], [1.254, 3.205, 20.106], [4.44, 9.056, 28.109], [4.443, 6.616, 28.175], [0.887, 4.678, 24.49], [6.19, 9.019, 26.156], [4.441, 3.802, 28.121], [9.693, 6.294, 26.35], [4.441, 1.36, 28.166], [9.693, 9.022, 26.154], [6.194, 7.766, 27.742], [9.942, 9.905, 20.843], [4.546, 7.495, 24.685], [2.693, 9.017, 26.155], [2.609, 1.649, 20.57], [9.458, 4.361, 23.98], [8.89, 1.01, 21.741], [2.546, 8.709, 23.067], [0.942, 5.176, 26.65], [9.693, 7.764, 27.737], [0.944, 3.802, 28.122], [0.942, 1.36, 28.168], [0.268, 6.045, 18.715], [2.693, 7.765, 27.742], [2.692, 1.043, 26.35], [0.986, 0.793, 24.465], [2.976, 1.179, 23.903], [9.693, 2.51, 27.75], [6.192, 2.509, 27.748], [4.401, 2.311, 24.558], [9.571, 0.975, 23.696], [7.941, 3.802, 28.124], [10.19, 1.044, 19.144], [2.691, 3.767, 26.166], [5.02, 4.853, 24.277], [6.268, 3.272, 22.114], [4.441, -0.073, 26.636], [0.938, 6.615, 28.172], [6.192, 1.044, 26.354], [6.183, 9.732, 24.045], [1.702, 4.42, 22.624], [7.942, 1.36, 28.17], [9.769, 2.574, 20.654], [2.718, 2.74, 22.443], [8.333, 2.587, 24.093], [6.38, 6.705, 21.85], [0.941, 9.055, 28.108], [4.736, 6.272, 19.046], [7.942, -0.07, 26.636], [4.328, 10.264, 24.594], [1.442, 5.526, 20.977], [6.137, 6.414, 23.825], [2.692, 2.509, 27.746], [9.164, 8.961, 19.13], [9.042, 7.635, 16.562], [1.8, 5.132, 19.177], [9.091, 6.424, 12.408], [10.44, 3.256, 22.555], [4.138, 0.89, 15.426], [9.648, 7.538, 18.139], [3.116, 10.188, 19.756], [2.822, 9.09, 21.118], [0.88, 0.866, 21.277], [2.981, 9.669, 17.046], [6.233, 1.005, 22.99], [3.702, 5.979, 14.165], [0.837, 8.25, 17.857], [6.45, 10.297, 20.688], [2.27, 8.095, 16.624], [4.714, 1.921, 20.367], [3.77, 7.675, 20.629], [1.266, 8.318, 15.279], [2.323, 1.556, 18.309], [3.598, 7.154, 15.749], [6.112, 7.816, 19.378], [9.586, 3.408, 18.619], [4.222, 7.534, 13.232], [10.044, 9.489, 22.943], [2.705, 7.524, 24.372], [1.515, 3.973, 17.75], [5.403, 0.194, 17.751], [3.299, 0.268, 22.09], [7.118, 3.739, 17.676], [3.982, 0.892, 17.121], [3.567, 4.744, 19.672], [2.091, 5.709, 13.75], [6.221, 5.005, 19.811], [2.749, 6.066, 23.375], [6.524, 3.708, 15.127], [0.951, 7.544, 24.874], [4.57, 2.748, 17.302], [0.215, 1.8, 16.39], [5.469, 5.751, 17.314], [1.112, 8.666, 20.774], [6.29, 1.682, 21.143], [7.817, 4.497, 19.216], [5.576, 4.05, 16.493], [0.536, 2.283, 17.973], [6.572, 8.395, 21.021], [8.299, 8.538, 21.398], [5.431, 8.868, 22.458]]}, "notes_on_the_results": {"note": "This is one small cell. Its step scatters from cell to cell by 0.6 to 1.2 V, depending on the layer, so only the mean of many is a prediction. A state's shares are as the DFT code divides it among the atoms, and another division would give other shares. In 25 of the 108 cells in the mean, cutting 3 bonds or fewer would part the two films. The other 83 have a mean shift of −0.36 ± 0.10 V."}, "run_times": ["melt and quench of 2 cells with the learned potential PET-MAD, 64 runs (192 atoms): 2,823 to 6,207 s each on 4 vCPUs (AMD EPYC, Intel Xeon).", "r²SCAN relaxation, 128 runs (192 atoms): 179 to 1,510 s each on 16 vCPUs (AMD EPYC, Intel Xeon).", "HSE06 single point, 4 runs (192 atoms): 663 to 1,367 s each on 16 vCPUs (AMD EPYC, Intel Xeon)."]}